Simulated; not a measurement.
{"formula": "Ca3GeO", "space_group": "Pnma", "property": "dielectric response", "method": {"name": "r²SCAN perturbation theory, at 0 K", "program": "dft", "known_error": "In our tests against measurements, in r²SCAN, electronic permittivities of main-group and closed-shell compounds were typically 4% too high (65 crystals), and static ones from 20 to 40 were 16% off (20, mostly measured at room temperature)."}, "notes": ["In our tests on crystals that have gaps under 1.5 eV and no Pb or Bi, the electronic permittivity was up to 40% off.", "The indices and the reflectance, at normal incidence, hold well below the gap and above the vibrations, and the polarisability is by Clausius and Mossotti's relation. A single permittivity is a mean over directions, and the single index and the reflectance follow from the mean electronic permittivity. The principal indices are listed lowest first, and the birefringence is their spread.", "Tensors have x along a and y in the plane of a and b, and a Born tensor is that of the atom at its site's listed position, with a row for each direction of the field. An element's sites are numbered in the structure's order.", "The listed frequencies are harmonic, at Γ and transverse, with each degenerate set given once. Stability away from Γ wasn't calculated."], "caution": "Some of these results are doubtful; see the notes after them.", "values": {"static_permittivity": 29.2, "electronic_permittivity": 12.9, "ionic_permittivity": 16.2, "refractive_index": 3.6, "principal_refractive_indices": [3.591, 3.6, 3.603], "birefringence": 0.012, "reflectance_below_the_gap": 0.319, "electronic_polarisability_Å3_per_formula_unit": 19.9, "static_permittivity_tensor": [[30.9, 0, 0], [0, 28.8, 0], [0, 0, 27.9]], "electronic_permittivity_tensor": [[13.0, 0, 0], [0, 12.9, 0], [0, 0, 13.0]], "born_charges_e": [{"site": "Ca1", "mean": 2.29, "tensor": [[2.59, 0, 0], [0, 1.73, 0], [-0.05, 0, 2.56]]}, {"site": "Ca2", "mean": 2.31, "tensor": [[2.17, 0.03, 0.45], [-0.02, 2.57, 0.02], [0.45, 0.04, 2.19]]}, {"site": "Ge", "mean": -3.7, "tensor": [[-3.72, 0, 0.09], [0, -3.66, 0], [0.06, 0, -3.72]]}, {"site": "O", "mean": -3.22, "tensor": [[-3.22, -0.06, 0.07], [-0.04, -3.22, 0], [-0.09, 0.03, -3.21]]}], "infrared_active_frequencies_cm-1": [103, 111, 112, 124, 126, 132, 143, 146, 149, 161, 163, 198, 245, 262, 265, 268, 333, 335, 335, 339, 376, 378, 384, 386, 429], "permittivity_that_each_adds": [0.37, 1.05, 3.38, 0.94, 3.66, 2.0, 0.39, 0.18, 0.43, 0.0, 0.0, 0.0, 0.0, 0.22, 0.22, 0.25, 0.95, 1.03, 1.01, 0.08, 0.01, 0.01, 0.02, 0.02, 0.0], "other_optical_frequencies_cm-1": [27, 32, 32, 59, 85, 104, 108, 117, 124, 126, 128, 132, 149, 151, 153, 163, 170, 195, 195, 196, 213, 221, 222, 227, 250, 254, 271, 333, 334, 338, 364, 384], "highest_polar_longitudinal_frequency_cm-1": 429}, "structure": {"cell": {"a": 6.649, "b": 9.413, "c": 6.669}, "sites": [["Ca", "4c", 0.002, 0.25, 0.0383], ["Ca", "8d", 0.2351, 0.0195, 0.7351], ["Ge", "4c", 0.4933, 0.25, 0.9989], ["O", "4a", 0, 0, 0]], "relaxed_in": "r²SCAN", "starting_structure": "a calculated one from the Alexandria database"}, "ground_state": {"method": "r²SCAN", "program": "dft", "energy_above_hull_meV_per_atom": 0, "magnetic_order": "none"}, "notes_on_the_results": {"notes": ["The k-mesh may be coarse for the vibrations. It wasn't refined further, since a small error in their forces would change the static permittivity by under 4%.", "The least direct gap is only 0.43 eV in r²SCAN, whose gaps are usually too narrow, so the electronic permittivity and the figures that grow with it may be too large. In our tests r²SCAN's ε∞ was 7% above measurement in GaAs, but 29% in Cu₂O, whose band edge has d states.", "Of the 16.2 that the ions add to the mean permittivity, 3.66 comes from the vibration at 126 cm⁻¹ (kinetic energy 60% Ge and 38% Ca), 3.38 from that at 112 cm⁻¹ (73% Ge and 25% Ca) and 2.00 from that at 132 cm⁻¹ (53% Ca and 46% Ge). The lowest vibration that adds 0.1 or more is at 103 cm⁻¹ (91% Ca), and adds 0.37. The polar vibrations' mean frequency, weighted by what each adds and taken over inverse squares, is 135 cm⁻¹.", "The lowest optical vibration's kinetic energy is 99% Ca, and the highest one's 90% O and 10% Ca.", "The structure's symmetry forbids piezoelectricity.", "The remaining notes are on the crystal's structure and ground state.", "In r²SCAN, a gap as narrow as this crystal's is often half the real one, or less."]}, "run_times": {"this_property": ["r²SCAN DFPT Γ-point phonons, permittivity and Born charges with their ground state (20 atoms, 96 k-points, 567-point k-mesh for the density and further k-points of its own for the field's response): 26 min on 16 vCPUs (Intel Xeon)."]}}